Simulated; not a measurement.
{"title": "On fluorinated α-Al₂O₃(0001), with 15.3 F per nm², one Al atom takes 1 OCH₃ in exchange for the surface's halide", "sort": "ligand exchange", "process": "A model of a step in thermal atomic layer etching. Materials and reagents are varied systematically, so this pair needn't be a known or workable etch.", "surface": "fluorinated α-Al₂O₃(0001), with 15.3 F per nm². The reacting atom is one of the top Al atoms, chosen for its bonds to F. It starts with 3 O and 3 F as neighbours, of which no F is terminal.", "notation": "Each energy is that of its equation's right side less the left, so it's negative where energy is released. What isn't in square brackets is a gas.", "series": [{"series": "On fluorides and fluorinated surfaces, a metal atom takes 1 OCH₃ in exchange for the surface's halide", "what_changes": "the surface", "here": "fluorinated α-Al₂O₃(0001), with 15.3 F per nm²"}, {"series": "On surfaces of Al₂O₃ that end in a halide, a metal atom takes 1 OCH₃ in exchange for the surface's halide", "what_changes": "the face or the site", "here": "fluorinated α-Al₂O₃(0001), with 15.3 F per nm²"}, {"series": "On fluorinated α-Al₂O₃(0001), with 15.3 F per nm², one Al atom takes 1 of an anionic ligand in exchange for the surface's halide", "what_changes": "the ligand", "here": "OCH₃"}, {"series": "On fluorinated α-Al₂O₃(0001), with 15.3 F per nm², one Al atom takes one OCH₃ after another", "what_changes": "their number", "here": 1}], "method": {"slab": "The slab was cut from the bulk crystal, with 4 Al–O₃–Al layers, of which the lowest is held. Each outer Al and its three O were replaced by three F. Its back has the same ending, which is held too. For this record DFT relaxed all but the 28 held atoms of the slab's 126 (Al₄₂O₄₂F₄₂), in a periodic cell of 12.58 by 12.58 Å at 120° (1.37 nm²) that is 25 Å high.", "dft": "Plane-wave PAW DFT in our DFT code, with a cutoff of 570 eV (around which the plane waves fade out), the Γ point alone, Gaussian smearing of 0.02 eV and a dipole correction. Each gas is one molecule in a box, at the same cutoff. Structures were converged on r²SCAN+rVV10's own forces, to 0.03 eV/Å unless a doubt says otherwise, by our optimiser, in which a learned potential only chooses the next point. Each energy is then a single point with a search for lower electronic states, magnetic ones included. The values in HSE06-D3(BJ), rev-vdW-DF2, RPBE and ωB97M-V are such single points on r²SCAN+rVV10's structures, and not those methods' own minima or saddles. RPBE has no dispersion term, so can put a state that dispersion binds, as it does a large adsorbed molecule, far too high.", "search": "Each changed surface was searched with the potential PET-MAD-S 1.6, learned from r²SCAN without spin, with D3(BJ) added, in 144 to 480 relaxations from random starts, short hot dynamics, ligands placed anew and hops of anions. Only forms in which every ligand is whole and bonded to the reacting atom, and no other metal atom has moved by over 1.6 Å, were counted. Those counts include a deeper search, from new starts and with more moves of anions, for the surface without its Al atom and 3 F. The vacancy was also searched without the limit on moves, which gained 0.1 eV at most. Molecules' shapes and spins were searched with the learned potential OrbMol-v2. DFT relaxed the lowest one or few of each, and its own lowest is given. A lower form may exist."}, "known_errors": ["This sort missed our check against the temperatures at which chlorosilanes and TiCl₄ begin to etch fluoride powders, which tests only an order. Over 17 cases, the energy of an atom's whole removal from one flat face in r²SCAN+rVV10 put 28 of 38 like pairs (74%) in the measured order, where the mark was 75% and chance gives 50%. Those cases rest on seven slabs, and no other ligand or sort of surface was tested.", "A search with twice the effort and another seed led DFT to a form of one of the changed surfaces over 0.1 eV lower in 11 of 46 repeated cases (by up to 1.33 eV). Those repeats were made without any deeper search. On halides, slabs with 1.5 to 2.1 times the atoms changed 12 cases' energies by 0.076 eV on average (2.1% of their mean size), and by at most 0.22. VASP, on the same structures and where it found the same total moments, changed 26 cases' energies by 0.035 eV on average (1.3% of their mean size), and by at most 0.18. A finer k-mesh changed 24 cases' energies by 0.007 eV on average (0.2% of their mean size), and by at most 0.08.", "With two or more ligands on the atom, one search alone can miss a far lower form. ", "Molecules and crystals passed our check of the changes between like cases, against measured or tabulated enthalpies, which include the vibrations that these energies lack. r²SCAN+rVV10's mean errors, with their shares of the enthalpies' mean size, were 0.17 eV (5%) for 19 sublimations of halides, 0.10 eV (9%) for 13 gaseous dimers and adducts, 0.31 eV (33%) for 9 gas reactions that each exchange two to four F for Cl (half of it from InF₃ alone) and 0.33 eV (35%) for 4 reactions that form gaseous acetylacetonates. In the first two groups its values mostly lie above the enthalpies. On r²SCAN+rVV10's structures the four shares were 4, 8, 50 and 52% in HSE06-D3(BJ); 11, 10, 39 and 46% in rev-vdW-DF2; 43, 42, 41 and 53% in RPBE; 4, 5, 35 and 24% in ωB97M-V.", "Energies are electronic ones, extrapolated to no smearing, with no zero-point, thermal or entropy terms and no spin–orbit coupling. They hold for this slab and coverage, and the slab's size wasn't varied for this case.", "These are differences between minima. No barrier was calculated, nor any decomposition of the ligands, and each gas is the one written molecule, though some would condense or form larger ones."], "doubts": ["Its metal atoms are sixfold, under a closed layer of bridging F, so it's probably far less reactive than a rough fluorinated surface."], "values": [{"quantity": "energy to take up the last ligand from its acid", "definition": "[the starting surface] + CH₃OH → [the surface with 1 OCH₃ on its Al atom and 1 F fewer] + HF", "eV": {"r²SCAN+rVV10": 0.16, "HSE06-D3(BJ)": 0.08, "rev-vdW-DF2": 0.12, "RPBE": 0.49, "ωB97M-V": 0.08}, "agreement": "The 4 methods with dispersion agree on the sign, and span 0.08 eV, or 50% of r²SCAN+rVV10's value. RPBE, without dispersion, has the same sign as r²SCAN+rVV10."}, {"quantity": "energy for the atom to leave with its ligands", "definition": "[the surface with 1 OCH₃ on its Al atom and 1 F fewer] → [the surface without its Al atom and 3 F] + AlF₂(OCH₃)", "eV": {"r²SCAN+rVV10": 5.18, "HSE06-D3(BJ)": 4.98, "rev-vdW-DF2": 4.34, "RPBE": 2.48, "ωB97M-V": 5.05}, "agreement": "The 4 methods with dispersion agree on the sign, and span 0.84 eV, or 16% of r²SCAN+rVV10's value. RPBE, without dispersion, has the same sign as r²SCAN+rVV10."}, {"quantity": "energy for the atom to leave as its plain halide", "definition": "[the starting surface] → [the surface without its Al atom and 3 F] + AlF₃", "eV": {"r²SCAN+rVV10": 4.86, "HSE06-D3(BJ)": 4.6, "rev-vdW-DF2": 4.01, "RPBE": 2.45, "ωB97M-V": 4.67}, "agreement": "The 4 methods with dispersion agree on the sign, and span 0.85 eV, or 17% of r²SCAN+rVV10's value. RPBE, without dispersion, has the same sign as r²SCAN+rVV10."}, {"quantity": "energy of the whole removal from this site", "definition": "[the starting surface] + CH₃OH → [the surface without its Al atom and 3 F] + AlF₂(OCH₃) + HF", "eV": {"r²SCAN+rVV10": 5.34, "HSE06-D3(BJ)": 5.06, "rev-vdW-DF2": 4.47, "RPBE": 2.96, "ωB97M-V": 5.13}, "agreement": "The 4 methods with dispersion agree on the sign, and span 0.87 eV, or 16% of r²SCAN+rVV10's value. RPBE, without dispersion, has the same sign as r²SCAN+rVV10."}, {"quantity": "dimerisation energy of the product", "definition": "2 AlF₂(OCH₃) → (AlF₂(OCH₃))₂", "eV": {"r²SCAN+rVV10": -3.26, "HSE06-D3(BJ)": -3.12, "rev-vdW-DF2": -2.92, "RPBE": -2.47, "ωB97M-V": -3.15}, "agreement": "The 4 methods with dispersion agree on the sign, and span 0.34 eV, or 10% of r²SCAN+rVV10's value. RPBE, without dispersion, has the same sign as r²SCAN+rVV10."}, {"quantity": "energy to take up the last ligand from another reagent", "definition": "[the starting surface] + Si(CH₃)₃(OCH₃) → [the surface with 1 OCH₃ on its Al atom and 1 F fewer] + SiF(CH₃)₃", "eV": {"r²SCAN+rVV10": -0.38, "HSE06-D3(BJ)": -0.43, "rev-vdW-DF2": -0.38, "RPBE": -0.13, "ωB97M-V": -0.44}, "agreement": "The 4 methods with dispersion agree on the sign, and span 0.06 eV, or 16% of r²SCAN+rVV10's value. RPBE, without dispersion, has the same sign as r²SCAN+rVV10."}, {"quantity": "energy of the whole removal from this site by that reagent", "definition": "[the starting surface] + Si(CH₃)₃(OCH₃) → [the surface without its Al atom and 3 F] + AlF₂(OCH₃) + SiF(CH₃)₃", "eV": {"r²SCAN+rVV10": 4.79, "HSE06-D3(BJ)": 4.55, "rev-vdW-DF2": 3.97, "RPBE": 2.35, "ωB97M-V": 4.62}, "agreement": "The 4 methods with dispersion agree on the sign, and span 0.82 eV, or 17% of r²SCAN+rVV10's value. RPBE, without dispersion, has the same sign as r²SCAN+rVV10."}], "states": {"about": "All of these are r²SCAN+rVV10's, unless a key names another method. An atom's number is its place in the cell, and a bonded neighbour is any atom within about 1.3 times the sum of the covalent radii. A slab's gap and edges are those of the whole thin slab at its k-points, surface states and underside included, so they aren't the material's own. Where a molecule has no bound empty level, its LUMO is a state of its box. The dipole is the whole cell's, and is positive where its positive end is on top. Numbers differ from state to state. Positions are those of the reacting atom, its ligands and their bonded neighbours, or of the atoms around a vacancy, with the vacuum along +z.", "each": [{"state": "the starting surface", "formula": "Al₄₂O₄₂F₄₂", "bonded_neighbours_Å": {"Al104": "F113 1.76, F116 1.76, F120 1.76, O79 1.92, O74 1.92, O73 1.92"}, "bonds_that_tie_it_to_the_surface_Å": {"Al104": [1.76, 1.76, 1.76, 1.92, 1.92, 1.92]}, "bader_charges_e": {"Al104": 2.62}, "gap_eV": {"r²SCAN+rVV10": 7.71, "HSE06-D3(BJ)": 8.7}, "band_edges_from_the_vacuum_eV": {"r²SCAN+rVV10": {"highest_filled": -9.32, "lowest_empty": -1.61}, "HSE06-D3(BJ)": {"highest_filled": -10.19, "lowest_empty": -1.5}}, "dipole_e_Å": -0.04, "positions_Å": "O73 1.11 0.96 10.24; O74 0.28 -1.44 10.24; O79 -1.39 0.48 10.24; Al104 0.00 0.00 11.48; F113 1.52 -0.31 12.31; F116 -1.03 -1.15 12.31; F120 -0.49 1.47 12.31"}, {"state": "the surface with 1 OCH₃ on its Al atom and 1 F fewer", "formula": "Al₄₂CH₃O₄₃F₄₁", "bonded_neighbours_Å": {"Al104": "F113 1.77, F119 1.77, O126 1.78, O74 1.92, O73 1.93, O79 1.93"}, "bonds_that_tie_it_to_the_surface_Å": {"Al104": [1.77, 1.77, 1.92, 1.93, 1.93]}, "ligands'_bonds_to_metal_atoms_Å": ["OCH₃: O126–Al96 1.85, O126–Al104 1.78"], "rise_from_its_starting_place_Å": 0.01, "bader_charges_e": {"Al104": 2.61, "O126": -1.46, "sum over the ligands": -0.84}, "gap_eV": {"r²SCAN+rVV10": 6.86, "HSE06-D3(BJ)": 7.88}, "band_edges_from_the_vacuum_eV": {"r²SCAN+rVV10": {"highest_filled": -8.1, "lowest_empty": -1.23}, "HSE06-D3(BJ)": {"highest_filled": -8.99, "lowest_empty": -1.11}}, "dipole_e_Å": 0.26, "positions_Å": "O73 1.12 0.96 10.24; O74 0.27 -1.44 10.25; O79 -1.38 0.49 10.23; Al96 -0.90 -2.58 11.20; Al104 0.00 0.00 11.49; F113 1.53 -0.30 12.32; F119 -0.47 1.50 12.30; O126 -1.04 -1.14 12.36; C127 -1.22 -1.17 13.79; H128 -2.19 -1.60 14.02; H129 -0.43 -1.77 14.25; H130 -1.18 -0.15 14.16"}, {"state": "CH₃OH", "formula": "CH₄O", "bonded_neighbours_Å": {"H1": "O2 0.96"}, "bader_charges_e": {"H1": 0.56, "O2": -1.11}}, {"state": "HF", "formula": "HF", "bonded_neighbours_Å": {"H1": "F2 0.92"}, "bader_charges_e": {"H1": 0.72, "F2": -0.72}}, {"state": "the surface without its Al atom and 3 F", "formula": "Al₄₁O₄₂F₃₉", "bonded_neighbours_Å": {"O74": "Al96 1.75, Al70 1.79, Al62 1.88", "O79": "Al92 1.75, Al69 1.79, Al62 1.88", "O73": "Al95 1.75, Al67 1.79, Al62 1.88", "Al96": "O74 1.75, O78 1.82, O83 1.86, F112 1.85, F118 1.86", "Al92": "O79 1.75, O76 1.82, O82 1.86, F106 1.85, F116 1.86", "Al95": "O73 1.75, O81 1.82, O88 1.86, F115 1.85, F111 1.86", "F116": "Al103 1.78, Al92 1.86", "F111": "Al99 1.78, Al95 1.86"}, "gap_eV": {"r²SCAN+rVV10": 6.72, "HSE06-D3(BJ)": 7.78}, "dipole_e_Å": 0.28, "positions_Å": "O73 7.45 11.89 10.23; O74 6.58 9.39 10.23; O79 4.84 11.39 10.23; Al92 4.46 12.93 10.98; Al95 8.96 11.46 10.98; Al96 5.44 8.29 10.98; F111 8.82 12.80 12.26; F116 3.37 12.13 12.26"}, {"state": "AlF₂(OCH₃)", "formula": "AlCH₃OF₂", "bonded_neighbours_Å": {"Al1": "F3 1.63, F2 1.64, O4 1.66"}, "bader_charges_e": {"Al1": 2.58, "F2": -0.88, "F3": -0.87, "O4": -1.43}, "homo_lumo_gap_eV": {"r²SCAN+rVV10": 5.98, "HSE06-D3(BJ)": 6.8}, "positions_Å": "Al1 8.29 7.41 8.48; F2 7.23 7.24 9.72; F3 9.47 6.30 8.31; O4 8.18 8.67 7.41; C5 7.32 9.78 7.26; H6 6.86 9.76 6.27; H7 6.53 9.79 8.02; H8 7.90 10.71 7.36"}, {"state": "AlF₃", "formula": "AlF₃", "bonded_neighbours_Å": {"Al1": "F4 1.63, F3 1.63, F2 1.63"}, "bader_charges_e": {"Al1": 2.6, "F4": -0.87}}, {"state": "(AlF₂(OCH₃))₂", "formula": "Al₂C₂H₆O₂F₄", "bonded_neighbours_Å": {"Al1": "F3 1.64, F2 1.64, O4 1.81, O12 1.81", "Al9": "F11 1.64, F10 1.64, O12 1.81, O4 1.81"}, "bader_charges_e": {"Al1": 2.6, "Al9": 2.6, "F11": -0.88, "O12": -1.47}}, {"state": "Si(CH₃)₃(OCH₃)", "formula": "SiC₄H₁₂O", "bonded_neighbours_Å": {"Si1": "O14 1.65, C6 1.86, C10 1.87, C2 1.87"}, "bader_charges_e": {"Si1": 3.05, "C10": -0.73, "O14": -1.42}}, {"state": "SiF(CH₃)₃", "formula": "SiC₃H₉F", "bonded_neighbours_Å": {"Si1": "F2 1.61, C11 1.86, C3 1.86, C7 1.86"}, "bader_charges_e": {"Si1": 3.06, "F2": -0.88, "C11": -0.75}}]}, "run_times": ["r²SCAN+rVV10 relaxation in our DFT code, with the learned potential PET-MAD choosing the steps, 4 runs (122 to 130 atoms): 31 to 53 s each on 16 vCPUs (AMD EPYC).", "r²SCAN+rVV10 single point in our DFT code, with a search for lower electronic states, 4 runs (122 to 130 atoms): 44 to 146 s each on 16 vCPUs (AMD EPYC, Intel Xeon).", "search for low forms with the learned potential PET-MAD and D3(BJ), 5 runs (122 to 130 atoms): 904 to 4,270 s each on 16 vCPUs (AMD EPYC, Intel Xeon).", "search for low forms with the learned potential PET-MAD and D3(BJ) (126 atoms): 1,660 s on 32 vCPUs (Intel Xeon).", "rev-vdW-DF2 single point in our DFT code, with a search for lower electronic states, 4 runs (122 to 130 atoms): 33 to 91 s each on 16 vCPUs (AMD EPYC, Intel Xeon).", "RPBE single point in our DFT code, with a search for lower electronic states, 4 runs (122 to 130 atoms): 27 to 36 s each on 16 vCPUs (AMD EPYC).", "HSE06-D3(BJ) single point in our DFT code, with a search for lower electronic states, 3 runs (122 to 126 atoms): 11 to 13 s each on one H200.", "ωB97M-V single point in our DFT code, with a search for lower electronic states, 3 runs (122 to 126 atoms): 25 to 26 s each on one H200.", "HSE06-D3(BJ) single point in our DFT code, with a search for lower electronic states (130 atoms): 425 s on 16 vCPUs (AMD EPYC 9755).", "ωB97M-V single point in our DFT code, with a search for lower electronic states (130 atoms): 1,312 s on 16 vCPUs (Intel Xeon).", "search for a molecule's low forms with the learned potential OrbMol-v2, 7 runs (2 to 18 atoms): 9 to 62 s each on 8 vCPUs (AMD EPYC, Intel Xeon).", "r²SCAN+rVV10 relaxation of a molecule in our DFT code, with the learned potential OrbMol-v2 choosing the steps, 7 runs (2 to 18 atoms): 12 to 33 s each on 16 vCPUs (AMD EPYC).", "r²SCAN+rVV10 single point of a molecule in our DFT code, with a search for lower electronic states, 6 runs (2 to 18 atoms): 29 to 62 s each on 8 vCPUs (AMD EPYC).", "rev-vdW-DF2 single point of a molecule in our DFT code, with a search for lower electronic states, 6 runs (2 to 18 atoms): 18 to 36 s each on 8 vCPUs (AMD EPYC).", "RPBE single point of a molecule in our DFT code, with a search for lower electronic states, 6 runs (2 to 18 atoms): 9 to 18 s each on 8 vCPUs (AMD EPYC).", "HSE06-D3(BJ) single point of a molecule in our DFT code, with a search for lower electronic states, 5 runs (2 to 14 atoms): 19 to 38 s each on 8 vCPUs (AMD EPYC).", "ωB97M-V single point of a molecule in our DFT code, with a search for lower electronic states, 3 runs (2 to 6 atoms): 63 to 80 s each on 8 vCPUs (AMD EPYC).", "a run of our DFT code that needed more memory, 2 runs (8 to 14 atoms): 55 to 80 s each on 8 vCPUs (AMD EPYC).", "ωB97M-V single point of a molecule in our DFT code, with a search for lower electronic states, 4 runs (8 to 18 atoms): 14 to 20 s each on one H200.", "r²SCAN+rVV10 single point of a molecule in our DFT code, with a search for lower electronic states (16 atoms): 90 s on 16 vCPUs (Intel Xeon).", "rev-vdW-DF2 single point of a molecule in our DFT code, with a search for lower electronic states (16 atoms): 31 s on 16 vCPUs (Intel Xeon).", "RPBE single point of a molecule in our DFT code, with a search for lower electronic states (16 atoms): 19 s on 16 vCPUs (AMD EPYC).", "HSE06-D3(BJ) single point of a molecule in our DFT code, with a search for lower electronic states, 2 runs (16 to 18 atoms): 10 s each on one H200."]}